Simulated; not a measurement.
{"formula": "La2Ag3GaAl4", "space_group": "P-4m2", "property": "electric field gradients and quadrupole couplings", "method": {"name": "r²SCAN", "program": "dft", "known_error": "In our tests on 74 crystals, 83 quadrupole couplings of various elements lay typically 10% from the measured ones, and within 25% four times in five, though small ones can be far off."}, "notes": ["The gradients are for atoms at rest. Vzz is the tensor's principal value of largest size. A coupling is the size of eQVzz/h, for the isotope's tabulated quadrupole moment Q (Stone, IAEA, INDC(NDS)-0833, 2021). A site's number counts its element's sites in the structure's order."], "caution": "Some of these results are doubtful; see the notes after them.", "structure": {"cell": {"a": 4.42, "c": 10.805}, "sites": [["La", "2g", 0, 0.5, 0.2459], ["Ag", "1a", 0, 0, 0], ["Ag", "2g", 0, 0.5, 0.6308], ["Ga", "1b", 0.5, 0.5, 0], ["Al", "1c", 0.5, 0.5, 0.5], ["Al", "1d", 0, 0, 0.5], ["Al", "2g", 0, 0.5, 0.8668]], "relaxed_in": "r²SCAN", "starting_structure": "a calculated one from the Alexandria database"}, "values": {"sites": {"La": {"Vzz_1e21_V_per_m2": 6.35, "asymmetry": 0.69, "isotope": "139La", "quadrupole_coupling_size_MHz": 31.6, "highest_NQR_line_MHz": 6.43}, "Ag1": {"Vzz_1e21_V_per_m2": -7.67, "asymmetry": 0.0}, "Ag2": {"Vzz_1e21_V_per_m2": 1.29, "asymmetry": 0.0}, "Ga": {"Vzz_1e21_V_per_m2": -6.0, "asymmetry": 0.0, "isotope": "69Ga", "quadrupole_coupling_size_MHz": 24.8, "highest_NQR_line_MHz": 12.4}, "Al1": {"Vzz_1e21_V_per_m2": -1.4, "asymmetry": 0.0, "Vzz_axis": "along c", "isotope": "27Al", "quadrupole_coupling_size_MHz": 4.97, "highest_NQR_line_MHz": 1.49}, "Al2": {"Vzz_1e21_V_per_m2": -1.12, "asymmetry": 0.0, "Vzz_axis": "along c", "isotope": "27Al", "quadrupole_coupling_size_MHz": 3.96, "highest_NQR_line_MHz": 1.19}, "Al3": {"Vzz_1e21_V_per_m2": -0.49, "asymmetry": 0.92, "Vzz_axis": "at right angles to c", "isotope": "27Al", "quadrupole_coupling_size_MHz": 1.73, "highest_NQR_line_MHz": 0.464}}}, "ground_state": {"method": "r²SCAN", "program": "dft", "energy_above_hull_meV_per_atom": 32, "magnetic_order": "none"}, "notes_on_the_results": {"notes": ["By Löwdin's projections, Al1's p orbital along the axis of Vzz holds 0.92 electrons, and the two across it 0.77 each on average; Al2's p orbital along the axis of Vzz holds 0.90 electrons, and the two across it 0.77 each on average; Al3's p orbital along the axis of Vzz holds 0.87 electrons, and the two across it 0.76 each on average. These counts move charge from anions to cations, so they compare only between sites with like neighbours, and to about 0.03 electron. In our tests an imbalance of under 0.2 electron followed the gradient poorly.", "At La, Ag1, Ag2 and Ga, a coarser mesh of k-points may change the gradient by up to a quarter, or by 0.04 × 10²¹ V/m² where it is small.", "Where the asymmetry is near 1, Vzz's sign and axis say little."]}, "run_times": {"this_property": ["r²SCAN single point with electric field gradients (10 atoms, 1,960 k-points): 25 s on 16 vCPUs (AMD EPYC).", "r²SCAN single point with electric field gradients (10 atoms, 864 k-points): 46 s on 4 vCPUs (AMD EPYC).", "r²SCAN single point (10 atoms, 432 k-points): 37 s on 4 vCPUs (AMD EPYC).", "Together these used 12 vCPU-minutes."]}}